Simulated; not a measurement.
{"formula": "V6PtAu", "space_group": "Pm-3", "property": "Bader charges", "method": {"name": "r²SCAN, with Bader's analysis of the density", "program": "our DFT code", "known_error": "In our tests on over 100 crystals, our DFT code's and VASP's mean charges of an element differed by 0.01 e in the median, and by about 0.3 e at most, in perchlorates, where our DFT code's match a calculation with all the electrons."}, "notes": ["A Bader charge is not an oxidation state: in a salt it's usually smaller, and in an alloy it also counts how the atoms share the space.", "Our own script averages the atoms' charges, and gives any maximum of the density on a bond between two like atoms of a non-metal or metalloid to those atoms.", "Electrons between the atoms, as in an electride, count as an atom's unless the density has a maximum there.", "The values leave out spin–orbit coupling.", "The remaining notes are on the crystal's structure and ground state.", "r²SCAN can give a metal moments that are too large, or that the real one lacks, and can choose the wrong order."], "values": {"mean_charges_e": {"V": 0.73, "Pt": -2.3, "Au": -2.05}, "mean_basin_volumes_Å3": {"V": 11.3, "Pt": 23.0, "Au": 22.5}}, "structure": {"cell": {"a": 4.837}, "sites": [["V", "6f", 0.246, 0, 0.5], ["Pt", "1a", 0, 0, 0], ["Au", "1b", 0.5, 0.5, 0.5]], "relaxed_in": "r²SCAN", "starting_structure": "a calculated one from the Open Quantum Materials Database"}, "ground_state": {"method": "r²SCAN", "program": "our DFT code", "energy_above_hull_meV_per_atom": 22, "magnetic_order": "antiferromagnetic"}, "run_times": {"this_property": ["Our DFT code, r²SCAN single point with Bader charges (8 atoms, 864 k-points, spin-polarised): 66 s on 16 vCPUs (AMD EPYC)."]}}